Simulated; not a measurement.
{"material": "amorphous HfSiO₄ on GaN", "family": "amorphous insulators on GaN and silicon carbide", "design": {"channel": "GaN", "host": "Si", "guest": "Hf", "share": 0.5, "nitrogen": 0}, "what": "one periodic stack of amorphous HfSiO₄ and GaN(0001), with two interfaces", "formula": "Ga120Hf19H18N120O85Si19", "method": "Quenched from the melt with the learned potential PET-MAD, and partly relaxed in r²SCAN with the channel's inner planes held. The barriers use this stack's line-up, HSE06 edges for the channel, and dielectric-dependent PBE0 edges for the vibrating glass. The channel is two mirrored halves, whose backs are capped with hydrogen and face each other across a gap.", "check_against_measurements": {"summary": "Barriers for holes were compared with 18 photoemission values from three groups, mostly of simple oxides on GaN. A change of insulator within one group's values was 0.63 eV off, against 1.03 eV for predicting no change, but among the metal oxides alone it was hardly better than predicting no change. Barriers for electrons failed the same check (1.6 eV off, no better than no change), and oxynitrides, the interface's own dipole and the other properties are unchecked.", "properties": {"barrier for holes": {"bar": "missed, with an error in a change of 0.63 eV, where 0.5 was allowed and predicting no change gives 1.03", "least_change_taken_as_resolved": "0.65 eV"}}, "failed": {"barrier for electrons": "an error in a change of 1.63 eV, against a bar of 0.50 and 1.60 for predicting no change"}}, "known_limit": "Against 12 measured cases on GaN and SiC, ten of this method's conduction edges were within about 0.8 eV, as often high as low. MgO's was about 3 eV too low, and that of an oxide of Al and Ti 1.5 eV too high. So a change in the barrier for electrons between insulators was no better than predicting none.", "caveats": ["By our own rule, a cell is partly crystallised if its cations' strongest Bragg peak is over half a perfect crystal's. Glassy ones have 0.15 to 0.4 of it, and some lie between.", "The hybrid's gaps of these glasses can miss those of real films by about 2 eV either way. Silica's is 9.9 eV against a measured 8.9 (Afanas'ev and Stesmans, 2000), and MgO's barriers on GaN are 2.3 eV for holes and 0.1 for electrons, against a measured 1.2 and 2.8 (Supardan and colleagues, 2019)."], "against_photoemission": "This very pair wasn't compared. In the check's HfO₂ on GaN, the barrier for holes is 0.31 eV above the median of 2 series of measurements (whose values span 1.3 eV). In the check's SiO₂ on GaN, the barrier for holes is within 0.1 eV of the median of 2 series of measurements (whose values span 1.2 eV). This design may miss by another amount.", "quench_ps": 13.8, "partly_crystallised": false, "strongest_bragg_peak_of_the_cations": 0.195, "barriers_ev": {"electrons": 1.794, "holes": 2.613}, "r2scan_gap_at_one_k_point_ev": 2.227, "largest_force_left_ev_angstrom": 0.092, "structure_from_learned_potential": {"lattice_angstrom": [[9.567, 5.524, 0.0], [-9.567, 5.524, 0.0], [0.0, 0.0, 47.393]], "sites_fractional": [["Ga", 0.0024, 0.4971, 0.5925], ["Ga", 0.1714, 0.8341, 0.5907], ["Ga", 0.9999, 0.9959, 0.5915], ["Ga", 0.171, 0.3325, 0.5936], ["Ga", 0.3345, 0.667, 0.5935], ["Ga", 0.3376, 0.1651, 0.5884], ["Ga", 0.5016, 0.5001, 0.5944], ["Ga", 0.6717, 0.8303, 0.5908], ["Ga", 0.5037, 0.998, 0.5889], ["Ga", 0.6639, 0.3276, 0.5935], ["Ga", 0.8317, 0.6647, 0.5912], ["Ga", 0.8351, 0.1668, 0.5951], ["N", 0.1688, 0.6647, 0.5782], ["N", 0.3368, 0.9981, 0.5767], ["N", 0.1688, 0.1643, 0.578], ["N", 0.3365, 0.5009, 0.5798], ["N", 0.5042, 0.8315, 0.578], ["N", 0.5023, 0.3358, 0.5785], ["N", 0.6669, 0.6631, 0.5779], ["N", 0.8352, 0.0013, 0.5791], ["N", 0.6713, 0.1668, 0.5782], ["N", 0.8309, 0.4953, 0.5796], ["N", 0.9996, 0.8294, 0.5778], ["N", 0.0026, 0.3305, 0.5798], ["Ga", 0.1672, 0.666, 0.5374], ["Ga", 0.3334, 0.9993, 0.5361], ["Ga", 0.1665, 0.1667, 0.5372], ["Ga", 0.334, 0.5002, 0.5383], ["Ga", 0.5001, 0.8323, 0.5371], ["Ga", 0.5014, 0.335, 0.5374], ["Ga", 0.6663, 0.6657, 0.5371], ["Ga", 0.8336, 0.001, 0.5378], ["Ga", 0.6684, 0.1676, 0.5374], ["Ga", 0.8329, 0.499, 0.5379], ["Ga", 0.9997, 0.8329, 0.5371], ["Ga", 0.0003, 0.3325, 0.5382], ["N", 0.0, 0.5, 0.5237], ["N", 0.1667, 0.8333, 0.5237], ["N", 0.0, 0.0, 0.5237], ["N", 0.1667, 0.3333, 0.5237], ["N", 0.3333, 0.6667, 0.5237], ["N", 0.3333, 0.1667, 0.5237], ["N", 0.5, 0.5, 0.5237], ["N", 0.6667, 0.8333, 0.5237], ["N", 0.5, 0.0, 0.5237], ["N", 0.6667, 0.3333, 0.5237], ["N", 0.8333, 0.6667, 0.5237], ["N", 0.8333, 0.1667, 0.5237], ["Ga", 0.0, 0.5, 0.4824], ["Ga", 0.1667, 0.8333, 0.4824], ["Ga", 0.0, 0.0, 0.4824], ["Ga", 0.1667, 0.3333, 0.4824], ["Ga", 0.3333, 0.6667, 0.4824], ["Ga", 0.3333, 0.1667, 0.4824], ["Ga", 0.5, 0.5, 0.4824], ["Ga", 0.6667, 0.8333, 0.4824], ["Ga", 0.5, 0.0, 0.4824], ["Ga", 0.6667, 0.3333, 0.4824], ["Ga", 0.8333, 0.6667, 0.4824], ["Ga", 0.8333, 0.1667, 0.4824], ["N", 0.1667, 0.6667, 0.4689], ["N", 0.3333, 1.0, 0.4689], ["N", 0.1667, 0.1667, 0.4689], ["N", 0.3333, 0.5, 0.4689], ["N", 0.5, 0.8333, 0.4689], ["N", 0.5, 0.3333, 0.4689], ["N", 0.6667, 0.6667, 0.4689], ["N", 0.8333, 1.0, 0.4689], ["N", 0.6667, 0.1667, 0.4689], ["N", 0.8333, 0.5, 0.4689], ["N", 0.0, 0.8333, 0.4689], ["N", 1.0, 0.3333, 0.4689], ["Ga", 0.1667, 0.6667, 0.4276], ["Ga", 0.3333, 1.0, 0.4276], ["Ga", 0.1667, 0.1667, 0.4276], ["Ga", 0.3333, 0.5, 0.4276], ["Ga", 0.5, 0.8333, 0.4276], ["Ga", 0.5, 0.3333, 0.4276], ["Ga", 0.6667, 0.6667, 0.4276], ["Ga", 0.8333, 1.0, 0.4276], ["Ga", 0.6667, 0.1667, 0.4276], ["Ga", 0.8333, 0.5, 0.4276], ["Ga", 0.0, 0.8333, 0.4276], ["Ga", 1.0, 0.3333, 0.4276], ["N", 0.0, 0.5, 0.4141], ["N", 0.1667, 0.8333, 0.4141], ["N", 0.0, 0.0, 0.4141], ["N", 0.1667, 0.3333, 0.4141], ["N", 0.3333, 0.6667, 0.4141], ["N", 0.3333, 0.1667, 0.4141], ["N", 0.5, 0.5, 0.4141], ["N", 0.6667, 0.8333, 0.4141], ["N", 0.5, 0.0, 0.4141], ["N", 0.6667, 0.3333, 0.4141], ["N", 0.8333, 0.6667, 0.4141], ["N", 0.8333, 0.1667, 0.4141], ["Ga", 0.0, 0.5, 0.3728], ["Ga", 0.1667, 0.8333, 0.3728], ["Ga", 0.0, 0.0, 0.3728], ["Ga", 0.1667, 0.3333, 0.3728], ["Ga", 0.3333, 0.6667, 0.3728], ["Ga", 0.3333, 0.1667, 0.3728], ["Ga", 0.5, 0.5, 0.3728], ["Ga", 0.6667, 0.8333, 0.3728], ["Ga", 0.5, 0.0, 0.3728], ["Ga", 0.6667, 0.3333, 0.3728], ["Ga", 0.8333, 0.6667, 0.3728], ["Ga", 0.8333, 0.1667, 0.3728], ["N", 0.1667, 0.6667, 0.3593], ["N", 0.3333, 1.0, 0.3593], ["N", 0.1667, 0.1667, 0.3593], ["N", 0.3333, 0.5, 0.3593], ["N", 0.5, 0.8333, 0.3593], ["N", 0.5, 0.3333, 0.3593], ["N", 0.6667, 0.6667, 0.3593], ["N", 0.8333, 1.0, 0.3593], ["N", 0.6667, 0.1667, 0.3593], ["N", 0.8333, 0.5, 0.3593], ["N", 0.0, 0.8333, 0.3593], ["N", 1.0, 0.3333, 0.3593], ["H", 0.3333, 1.0, 0.3378], ["H", 0.1667, 0.1667, 0.3378], ["H", 0.3333, 0.5, 0.3378], ["H", 0.5, 0.8333, 0.3378], ["H", 0.6667, 0.6667, 0.3378], ["H", 0.6667, 0.1667, 0.3378], ["H", 0.8333, 0.5, 0.3378], ["H", 0.0, 0.8333, 0.3378], ["H", 1.0, 0.3333, 0.3378], ["Ga", 0.9989, 0.5057, 0.9992], ["Ga", 0.1691, 0.8325, 0.9996], ["Ga", 0.9996, 0.9984, 0.0007], ["Ga", 0.1707, 0.3317, 0.9991], ["Ga", 0.3307, 0.6615, 0.9995], ["Ga", 0.3344, 0.1632, 0.0016], ["Ga", 0.5006, 0.4973, 0.9999], ["Ga", 0.6612, 0.8282, 0.0022], ["Ga", 0.5011, 0.0, 0.0011], ["Ga", 0.668, 0.3363, 0.0024], ["Ga", 0.8296, 0.6699, 0.9995], ["Ga", 0.8308, 0.1626, 0.9987], ["N", 0.1674, 0.6666, 0.0136], ["N", 0.335, 0.9993, 0.0145], ["N", 0.1674, 0.1655, 0.0132], ["N", 0.334, 0.497, 0.0137], ["N", 0.4936, 0.8311, 0.0143], ["N", 0.4974, 0.3309, 0.0143], ["N", 0.6621, 0.6629, 0.0148], ["N", 0.8311, 0.9971, 0.0138], ["N", 0.6674, 0.1675, 0.0137], ["N", 0.8339, 0.5054, 0.0142], ["N", 0.0016, 0.8314, 0.0132], ["N", 0.0004, 0.3335, 0.0106], ["Ga", 0.1672, 0.667, 0.0544], ["Ga", 0.3335, 0.9995, 0.0552], ["Ga", 0.1668, 0.1668, 0.0547], ["Ga", 0.3339, 0.4999, 0.0545], ["Ga", 0.4984, 0.8326, 0.0551], ["Ga", 0.4995, 0.3335, 0.0551], ["Ga", 0.6662, 0.6656, 0.0552], ["Ga", 0.8331, 0.9998, 0.0548], ["Ga", 0.6669, 0.1665, 0.0548], ["Ga", 0.8342, 0.5018, 0.0549], ["Ga", 0.0003, 0.8325, 0.0543], ["Ga", 0.0002, 0.3336, 0.0535], ["N", 0.0, 0.5, 0.0683], ["N", 0.1667, 0.8333, 0.0683], ["N", 0.0, 0.0, 0.0683], ["N", 0.1667, 0.3333, 0.0683], ["N", 0.3333, 0.6667, 0.0683], ["N", 0.3333, 0.1667, 0.0683], ["N", 0.5, 0.5, 0.0683], ["N", 0.6667, 0.8333, 0.0683], ["N", 0.5, 0.0, 0.0683], ["N", 0.6667, 0.3333, 0.0683], ["N", 0.8333, 0.6667, 0.0683], ["N", 0.8333, 0.1667, 0.0683], ["Ga", 0.0, 0.5, 0.1096], ["Ga", 0.1667, 0.8333, 0.1096], ["Ga", 0.0, 0.0, 0.1096], ["Ga", 0.1667, 0.3333, 0.1096], ["Ga", 0.3333, 0.6667, 0.1096], ["Ga", 0.3333, 0.1667, 0.1096], ["Ga", 0.5, 0.5, 0.1096], ["Ga", 0.6667, 0.8333, 0.1096], ["Ga", 0.5, 0.0, 0.1096], ["Ga", 0.6667, 0.3333, 0.1096], ["Ga", 0.8333, 0.6667, 0.1096], ["Ga", 0.8333, 0.1667, 0.1096], ["N", 0.1667, 0.6667, 0.1231], ["N", 0.3333, 1.0, 0.1231], ["N", 0.1667, 0.1667, 0.1231], ["N", 0.3333, 0.5, 0.1231], ["N", 0.5, 0.8333, 0.1231], ["N", 0.5, 0.3333, 0.1231], ["N", 0.6667, 0.6667, 0.1231], ["N", 0.8333, 1.0, 0.1231], ["N", 0.6667, 0.1667, 0.1231], ["N", 0.8333, 0.5, 0.1231], ["N", 0.0, 0.8333, 0.1231], ["N", 1.0, 0.3333, 0.1231], ["Ga", 0.1667, 0.6667, 0.1644], ["Ga", 0.3333, 1.0, 0.1644], ["Ga", 0.1667, 0.1667, 0.1644], ["Ga", 0.3333, 0.5, 0.1644], ["Ga", 0.5, 0.8333, 0.1644], ["Ga", 0.5, 0.3333, 0.1644], ["Ga", 0.6667, 0.6667, 0.1644], ["Ga", 0.8333, 1.0, 0.1644], ["Ga", 0.6667, 0.1667, 0.1644], ["Ga", 0.8333, 0.5, 0.1644], ["Ga", 0.0, 0.8333, 0.1644], ["Ga", 1.0, 0.3333, 0.1644], ["N", 0.0, 0.5, 0.1779], ["N", 0.1667, 0.8333, 0.1779], ["N", 0.0, 0.0, 0.1779], ["N", 0.1667, 0.3333, 0.1779], ["N", 0.3333, 0.6667, 0.1779], ["N", 0.3333, 0.1667, 0.1779], ["N", 0.5, 0.5, 0.1779], ["N", 0.6667, 0.8333, 0.1779], ["N", 0.5, 0.0, 0.1779], ["N", 0.6667, 0.3333, 0.1779], ["N", 0.8333, 0.6667, 0.1779], ["N", 0.8333, 0.1667, 0.1779], ["Ga", 0.0, 0.5, 0.2192], ["Ga", 0.1667, 0.8333, 0.2192], ["Ga", 0.0, 0.0, 0.2192], ["Ga", 0.1667, 0.3333, 0.2192], ["Ga", 0.3333, 0.6667, 0.2192], ["Ga", 0.3333, 0.1667, 0.2192], ["Ga", 0.5, 0.5, 0.2192], ["Ga", 0.6667, 0.8333, 0.2192], ["Ga", 0.5, 0.0, 0.2192], ["Ga", 0.6667, 0.3333, 0.2192], ["Ga", 0.8333, 0.6667, 0.2192], ["Ga", 0.8333, 0.1667, 0.2192], ["N", 0.1667, 0.6667, 0.2327], ["N", 0.3333, 1.0, 0.2327], ["N", 0.1667, 0.1667, 0.2327], ["N", 0.3333, 0.5, 0.2327], ["N", 0.5, 0.8333, 0.2327], ["N", 0.5, 0.3333, 0.2327], ["N", 0.6667, 0.6667, 0.2327], ["N", 0.8333, 1.0, 0.2327], ["N", 0.6667, 0.1667, 0.2327], ["N", 0.8333, 0.5, 0.2327], ["N", 0.0, 0.8333, 0.2327], ["N", 1.0, 0.3333, 0.2327], ["H", 0.3333, 1.0, 0.2542], ["H", 0.1667, 0.1667, 0.2542], ["H", 0.3333, 0.5, 0.2542], ["H", 0.5, 0.8333, 0.2542], ["H", 0.6667, 0.6667, 0.2542], ["H", 0.6667, 0.1667, 0.2542], ["H", 0.8333, 0.5, 0.2542], ["H", 0.0, 0.8333, 0.2542], ["H", 1.0, 0.3333, 0.2542], ["O", 0.5923, 0.037, 0.8274], ["O", 0.6153, 0.6952, 0.8883], ["O", 0.6163, 0.2764, 0.6308], ["Si", 0.3051, 0.8959, 0.7794], ["Hf", 0.5928, 0.1716, 0.7974], ["Si", 0.9967, 0.5182, 0.9306], ["O", 0.1308, 0.6054, 0.7171], ["O", 0.6029, 0.2661, 0.7189], ["Si", 0.2029, 0.5999, 0.7456], ["O", 0.8362, 0.6747, 0.6319], ["O", 0.7781, 0.8842, 0.9275], ["O", 0.4095, 0.6693, 0.7943], ["Hf", 0.6433, 0.8594, 0.7129], ["Hf", 0.4991, 0.823, 0.8235], ["O", 0.7059, 0.5588, 0.9188], ["O", 0.7335, 0.1556, 0.7689], ["O", 0.6687, 0.8118, 0.6302], ["Si", 0.837, 0.0877, 0.7668], ["O", 0.7946, 0.2816, 0.8173], ["O", 0.3605, 0.4857, 0.9198], ["O", 0.1372, 0.8929, 0.8803], ["O", 0.0627, 0.6519, 0.9095], ["O", 0.0145, 0.0015, 0.6297], ["O", 0.0024, 0.6991, 0.6867], ["Hf", 0.159, 0.6252, 0.8081], ["O", 0.04, 0.9992, 0.742], ["O", 0.0935, 0.4458, 0.9268], ["Hf", 0.5935, 0.6616, 0.9328], ["Hf", 0.9714, 0.0342, 0.7044], ["Hf", 0.456, 0.0656, 0.7143], ["O", 0.5378, 0.5162, 0.6326], ["O", 0.1538, 0.1018, 0.6865], ["O", 0.692, 0.3674, 0.7769], ["Si", 0.6928, 0.4152, 0.9337], ["O", 0.212, 0.3359, 0.9596], ["O", 0.7871, 0.1199, 0.9615], ["Si", 0.8979, 0.8665, 0.9444], ["Si", 0.81, 0.1679, 0.6671], ["Hf", 0.6527, 0.9683, 0.9388], ["O", 0.5015, 0.919, 0.7189], ["O", 0.5443, 0.3167, 0.9162], ["O", 0.7992, 0.7265, 0.9637], ["Si", 0.3467, 0.0002, 0.9487], ["O", 0.3262, 0.8453, 0.8105], ["Hf", 0.1788, 0.1476, 0.6467], ["O", 0.1711, 0.9177, 0.779], ["O", 0.1005, 0.6901, 0.8401], ["O", 0.4469, 0.0964, 0.6741], ["O", 0.9919, 0.5569, 0.9629], ["O", 0.7054, 0.3044, 0.8706], ["O", 0.3457, 0.1403, 0.6285], ["O", 0.2956, 0.6116, 0.9621], ["O", 0.8228, 0.17, 0.6333], ["Si", 0.1164, 0.9114, 0.7458], ["O", 0.7218, 0.5235, 0.8348], ["O", 0.0128, 0.7432, 0.7404], ["O", 0.6678, 0.8077, 0.827], ["Si", 0.3823, 0.249, 0.8428], ["O", 0.7646, 0.6883, 0.7917], ["O", 0.2602, 0.9712, 0.7279], ["O", 0.6973, 0.4929, 0.6823], ["O", 0.3536, 0.1109, 0.8608], ["Si", 0.0146, 0.7559, 0.8964], ["Si", 0.9965, 0.6318, 0.7164], ["O", 0.196, 0.3162, 0.631], ["Hf", 0.0106, 0.6784, 0.6461], ["Si", 0.5581, 0.8046, 0.8859], ["Si", 0.2402, 0.48, 0.9416], ["Hf", 0.6281, 0.4841, 0.7963], ["O", 0.7833, 0.2934, 0.6797], ["O", 0.2118, 0.8706, 0.962], ["O", 0.8848, 0.6632, 0.8741], ["O", 0.676, 0.3705, 0.9653], ["O", 0.1647, 0.8357, 0.629], ["O", 0.8112, 0.9604, 0.787], ["Si", 0.4566, 0.6189, 0.7651], ["Si", 0.7971, 0.8354, 0.807], ["O", 0.0002, 0.5145, 0.6305], ["O", 0.4973, 0.7853, 0.9181], ["O", 0.6613, 0.9837, 0.8856], ["O", 0.0022, 0.9999, 0.9624], ["O", 0.8133, 0.8516, 0.6942], ["O", 0.9436, 0.175, 0.683], ["Hf", 0.0726, 0.2547, 0.8217], ["O", 0.9296, 0.181, 0.8505], ["O", 0.9751, 0.2233, 0.7819], ["O", 0.8315, 0.4159, 0.9205], ["O", 0.3624, 0.7031, 0.6311], ["O", 0.9771, 0.8269, 0.9215], ["O", 0.0883, 0.4925, 0.7681], ["O", 0.9368, 0.8713, 0.8246], ["O", 0.5074, 0.4899, 0.9606], ["Hf", 0.9261, 0.6868, 0.8312], ["O", 0.5492, 0.7183, 0.6805], ["O", 0.6755, 0.011, 0.6763], ["O", 0.6, 0.8057, 0.9652], ["O", 0.4494, 0.0329, 0.7705], ["O", 0.952, 0.5673, 0.7986], ["O", 0.4969, 0.0005, 0.6289], ["Hf", 0.884, 0.3748, 0.7809], ["O", 0.4788, 0.4921, 0.7758], ["Si", 0.4841, 0.1344, 0.6414], ["Hf", 0.6721, 0.6369, 0.659], ["Hf", 0.7429, 0.1595, 0.8568], ["O", 0.3529, 0.0041, 0.9144], ["O", 0.8587, 0.4785, 0.7221], ["Hf", 0.671, 0.4636, 0.8764], ["O", 0.4771, 0.3861, 0.8618], ["O", 0.2392, 0.2388, 0.8311], ["O", 0.2555, 0.7459, 0.7635], ["O", 0.4407, 0.7637, 0.8614], ["O", 0.1365, 0.4505, 0.8236], ["O", 0.8223, 0.0385, 0.7343], ["O", 0.4861, 0.2649, 0.815], ["Hf", 0.5307, 0.8407, 0.6496], ["Hf", 0.3648, 0.3061, 0.9333], ["O", 0.5872, 0.7404, 0.7482], ["Si", 0.2685, 0.0414, 0.8902], ["Si", 0.7286, 0.3802, 0.6989], ["O", 0.4911, 0.0029, 0.9598], ["O", 0.353, 0.1487, 0.9611], ["O", 0.2446, 0.1594, 0.9058], ["O", 0.324, 0.5617, 0.7432]]}, "structure_after_r2scan": {"lattice_angstrom": [[9.567, 5.524, 0.0], [-9.567, 5.524, 0.0], [0.0, 0.0, 47.393]], "sites_fractional": [["Ga", 0.9996, 0.4987, 0.5927], ["Ga", 0.1686, 0.8342, 0.5906], ["Ga", 0.9975, 0.9964, 0.5915], ["Ga", 0.1684, 0.3337, 0.5934], ["Ga", 0.3319, 0.6672, 0.5932], ["Ga", 0.3344, 0.1654, 0.5883], ["Ga", 0.4988, 0.5001, 0.5939], ["Ga", 0.6687, 0.8314, 0.5911], ["Ga", 0.501, 0.9988, 0.589], ["Ga", 0.6612, 0.3276, 0.5934], ["Ga", 0.8288, 0.6653, 0.5909], ["Ga", 0.8326, 0.1676, 0.595], ["N", 0.1665, 0.6652, 0.5782], ["N", 0.3344, 0.9987, 0.5768], ["N", 0.1663, 0.1649, 0.578], ["N", 0.3342, 0.5014, 0.5796], ["N", 0.5018, 0.8325, 0.5781], ["N", 0.4998, 0.3358, 0.5785], ["N", 0.6643, 0.6643, 0.578], ["N", 0.8328, 0.0018, 0.5793], ["N", 0.6688, 0.1669, 0.5783], ["N", 0.828, 0.4958, 0.5796], ["N", 0.9973, 0.8301, 0.5778], ["N", 0.9999, 0.3318, 0.58], ["Ga", 0.1669, 0.666, 0.5374], ["Ga", 0.3332, 0.9994, 0.5361], ["Ga", 0.1662, 0.1668, 0.5371], ["Ga", 0.3336, 0.5003, 0.5382], ["Ga", 0.5, 0.8326, 0.5371], ["Ga", 0.5011, 0.335, 0.5374], ["Ga", 0.6661, 0.666, 0.5371], ["Ga", 0.8332, 0.0011, 0.5378], ["Ga", 0.6682, 0.1676, 0.5374], ["Ga", 0.8325, 0.4991, 0.5379], ["Ga", 0.9995, 0.833, 0.537], ["Ga", 0.9999, 0.3328, 0.5383], ["N", 0.0, 0.5, 0.5237], ["N", 0.1667, 0.8333, 0.5237], ["N", 0.0, 0.0, 0.5237], ["N", 0.1667, 0.3333, 0.5237], ["N", 0.3333, 0.6667, 0.5237], ["N", 0.3333, 0.1667, 0.5237], ["N", 0.5, 0.5, 0.5237], ["N", 0.6667, 0.8333, 0.5237], ["N", 0.5, 0.0, 0.5237], ["N", 0.6667, 0.3333, 0.5237], ["N", 0.8333, 0.6667, 0.5237], ["N", 0.8333, 0.1667, 0.5237], ["Ga", 0.0, 0.5, 0.4824], ["Ga", 0.1667, 0.8333, 0.4824], ["Ga", 0.0, 0.0, 0.4824], ["Ga", 0.1667, 0.3333, 0.4824], ["Ga", 0.3333, 0.6667, 0.4824], ["Ga", 0.3333, 0.1667, 0.4824], ["Ga", 0.5, 0.5, 0.4824], ["Ga", 0.6667, 0.8333, 0.4824], ["Ga", 0.5, 0.0, 0.4824], ["Ga", 0.6667, 0.3333, 0.4824], ["Ga", 0.8333, 0.6667, 0.4824], ["Ga", 0.8333, 0.1667, 0.4824], ["N", 0.1667, 0.6667, 0.4689], ["N", 0.3333, 1.0, 0.4689], ["N", 0.1667, 0.1667, 0.4689], ["N", 0.3333, 0.5, 0.4689], ["N", 0.5, 0.8333, 0.4689], ["N", 0.5, 0.3333, 0.4689], ["N", 0.6667, 0.6667, 0.4689], ["N", 0.8333, 1.0, 0.4689], ["N", 0.6667, 0.1667, 0.4689], ["N", 0.8333, 0.5, 0.4689], ["N", 0.0, 0.8333, 0.4689], ["N", 1.0, 0.3333, 0.4689], ["Ga", 0.1667, 0.6667, 0.4276], ["Ga", 0.3333, 1.0, 0.4276], ["Ga", 0.1667, 0.1667, 0.4276], ["Ga", 0.3333, 0.5, 0.4276], ["Ga", 0.5, 0.8333, 0.4276], ["Ga", 0.5, 0.3333, 0.4276], ["Ga", 0.6667, 0.6667, 0.4276], ["Ga", 0.8333, 1.0, 0.4276], ["Ga", 0.6667, 0.1667, 0.4276], ["Ga", 0.8333, 0.5, 0.4276], ["Ga", 0.0, 0.8333, 0.4276], ["Ga", 1.0, 0.3333, 0.4276], ["N", 0.0, 0.5, 0.4141], ["N", 0.1667, 0.8333, 0.4141], ["N", 0.0, 0.0, 0.4141], ["N", 0.1667, 0.3333, 0.4141], ["N", 0.3333, 0.6667, 0.4141], ["N", 0.3333, 0.1667, 0.4141], ["N", 0.5, 0.5, 0.4141], ["N", 0.6667, 0.8333, 0.4141], ["N", 0.5, 0.0, 0.4141], ["N", 0.6667, 0.3333, 0.4141], ["N", 0.8333, 0.6667, 0.4141], ["N", 0.8333, 0.1667, 0.4141], ["Ga", 0.0, 0.5, 0.3728], ["Ga", 0.1667, 0.8333, 0.3728], ["Ga", 0.0, 0.0, 0.3728], ["Ga", 0.1667, 0.3333, 0.3728], ["Ga", 0.3333, 0.6667, 0.3728], ["Ga", 0.3333, 0.1667, 0.3728], ["Ga", 0.5, 0.5, 0.3728], ["Ga", 0.6667, 0.8333, 0.3728], ["Ga", 0.5, 0.0, 0.3728], ["Ga", 0.6667, 0.3333, 0.3728], ["Ga", 0.8333, 0.6667, 0.3728], ["Ga", 0.8333, 0.1667, 0.3728], ["N", 0.1667, 0.6667, 0.3593], ["N", 0.3333, 1.0, 0.3593], ["N", 0.1667, 0.1667, 0.3593], ["N", 0.3333, 0.5, 0.3593], ["N", 0.5, 0.8333, 0.3593], ["N", 0.5, 0.3333, 0.3593], ["N", 0.6667, 0.6667, 0.3593], ["N", 0.8333, 1.0, 0.3593], ["N", 0.6667, 0.1667, 0.3593], ["N", 0.8333, 0.5, 0.3593], ["N", 0.0, 0.8333, 0.3593], ["N", 1.0, 0.3333, 0.3593], ["H", 0.3333, 1.0, 0.3378], ["H", 0.1667, 0.1667, 0.3378], ["H", 0.3333, 0.5, 0.3378], ["H", 0.5, 0.8333, 0.3378], ["H", 0.6667, 0.6667, 0.3378], ["H", 0.6667, 0.1667, 0.3378], ["H", 0.8333, 0.5, 0.3378], ["H", 0.0, 0.8333, 0.3378], ["H", 1.0, 0.3333, 0.3378], ["Ga", 0.0001, 0.5073, 0.9994], ["Ga", 0.1706, 0.8344, 0.9994], ["Ga", 0.0009, 0.0004, 0.0005], ["Ga", 0.1721, 0.3337, 0.9989], ["Ga", 0.3315, 0.6626, 0.9993], ["Ga", 0.3354, 0.1651, 0.0015], ["Ga", 0.5023, 0.4996, 0.9996], ["Ga", 0.6622, 0.8301, 0.002], ["Ga", 0.5021, 0.0018, 0.0011], ["Ga", 0.6697, 0.3385, 0.0021], ["Ga", 0.8319, 0.6729, 0.9995], ["Ga", 0.8319, 0.1645, 0.9986], ["N", 0.1691, 0.6686, 0.0135], ["N", 0.3363, 0.0014, 0.0144], ["N", 0.1688, 0.1675, 0.0131], ["N", 0.3356, 0.4987, 0.0136], ["N", 0.4946, 0.8326, 0.014], ["N", 0.499, 0.3328, 0.0139], ["N", 0.664, 0.665, 0.0145], ["N", 0.8324, 0.9988, 0.0136], ["N", 0.6685, 0.1693, 0.0135], ["N", 0.8353, 0.5076, 0.0141], ["N", 0.0035, 0.8338, 0.0131], ["N", 0.002, 0.3352, 0.0106], ["Ga", 0.1674, 0.6674, 0.0544], ["Ga", 0.3336, 0.9998, 0.0552], ["Ga", 0.167, 0.1671, 0.0547], ["Ga", 0.334, 0.5001, 0.0545], ["Ga", 0.4984, 0.8328, 0.055], ["Ga", 0.4997, 0.3337, 0.055], ["Ga", 0.6663, 0.6659, 0.0551], ["Ga", 0.8332, 1.0, 0.0547], ["Ga", 0.667, 0.1668, 0.0548], ["Ga", 0.8343, 0.5021, 0.0549], ["Ga", 0.0005, 0.8328, 0.0544], ["Ga", 0.0004, 0.3338, 0.0536], ["N", 0.0, 0.5, 0.0683], ["N", 0.1667, 0.8333, 0.0683], ["N", 0.0, 0.0, 0.0683], ["N", 0.1667, 0.3333, 0.0683], ["N", 0.3333, 0.6667, 0.0683], ["N", 0.3333, 0.1667, 0.0683], ["N", 0.5, 0.5, 0.0683], ["N", 0.6667, 0.8333, 0.0683], ["N", 0.5, 0.0, 0.0683], ["N", 0.6667, 0.3333, 0.0683], ["N", 0.8333, 0.6667, 0.0683], ["N", 0.8333, 0.1667, 0.0683], ["Ga", 0.0, 0.5, 0.1096], ["Ga", 0.1667, 0.8333, 0.1096], ["Ga", 0.0, 0.0, 0.1096], ["Ga", 0.1667, 0.3333, 0.1096], ["Ga", 0.3333, 0.6667, 0.1096], ["Ga", 0.3333, 0.1667, 0.1096], ["Ga", 0.5, 0.5, 0.1096], ["Ga", 0.6667, 0.8333, 0.1096], ["Ga", 0.5, 0.0, 0.1096], ["Ga", 0.6667, 0.3333, 0.1096], ["Ga", 0.8333, 0.6667, 0.1096], ["Ga", 0.8333, 0.1667, 0.1096], ["N", 0.1667, 0.6667, 0.1231], ["N", 0.3333, 1.0, 0.1231], ["N", 0.1667, 0.1667, 0.1231], ["N", 0.3333, 0.5, 0.1231], ["N", 0.5, 0.8333, 0.1231], ["N", 0.5, 0.3333, 0.1231], ["N", 0.6667, 0.6667, 0.1231], ["N", 0.8333, 1.0, 0.1231], ["N", 0.6667, 0.1667, 0.1231], ["N", 0.8333, 0.5, 0.1231], ["N", 0.0, 0.8333, 0.1231], ["N", 1.0, 0.3333, 0.1231], ["Ga", 0.1667, 0.6667, 0.1644], ["Ga", 0.3333, 1.0, 0.1644], ["Ga", 0.1667, 0.1667, 0.1644], ["Ga", 0.3333, 0.5, 0.1644], ["Ga", 0.5, 0.8333, 0.1644], ["Ga", 0.5, 0.3333, 0.1644], ["Ga", 0.6667, 0.6667, 0.1644], ["Ga", 0.8333, 1.0, 0.1644], ["Ga", 0.6667, 0.1667, 0.1644], ["Ga", 0.8333, 0.5, 0.1644], ["Ga", 0.0, 0.8333, 0.1644], ["Ga", 1.0, 0.3333, 0.1644], ["N", 0.0, 0.5, 0.1779], ["N", 0.1667, 0.8333, 0.1779], ["N", 0.0, 0.0, 0.1779], ["N", 0.1667, 0.3333, 0.1779], ["N", 0.3333, 0.6667, 0.1779], ["N", 0.3333, 0.1667, 0.1779], ["N", 0.5, 0.5, 0.1779], ["N", 0.6667, 0.8333, 0.1779], ["N", 0.5, 0.0, 0.1779], ["N", 0.6667, 0.3333, 0.1779], ["N", 0.8333, 0.6667, 0.1779], ["N", 0.8333, 0.1667, 0.1779], ["Ga", 0.0, 0.5, 0.2192], ["Ga", 0.1667, 0.8333, 0.2192], ["Ga", 0.0, 0.0, 0.2192], ["Ga", 0.1667, 0.3333, 0.2192], ["Ga", 0.3333, 0.6667, 0.2192], ["Ga", 0.3333, 0.1667, 0.2192], ["Ga", 0.5, 0.5, 0.2192], ["Ga", 0.6667, 0.8333, 0.2192], ["Ga", 0.5, 0.0, 0.2192], ["Ga", 0.6667, 0.3333, 0.2192], ["Ga", 0.8333, 0.6667, 0.2192], ["Ga", 0.8333, 0.1667, 0.2192], ["N", 0.1667, 0.6667, 0.2327], ["N", 0.3333, 1.0, 0.2327], ["N", 0.1667, 0.1667, 0.2327], ["N", 0.3333, 0.5, 0.2327], ["N", 0.5, 0.8333, 0.2327], ["N", 0.5, 0.3333, 0.2327], ["N", 0.6667, 0.6667, 0.2327], ["N", 0.8333, 1.0, 0.2327], ["N", 0.6667, 0.1667, 0.2327], ["N", 0.8333, 0.5, 0.2327], ["N", 0.0, 0.8333, 0.2327], ["N", 1.0, 0.3333, 0.2327], ["H", 0.3333, 1.0, 0.2542], ["H", 0.1667, 0.1667, 0.2542], ["H", 0.3333, 0.5, 0.2542], ["H", 0.5, 0.8333, 0.2542], ["H", 0.6667, 0.6667, 0.2542], ["H", 0.6667, 0.1667, 0.2542], ["H", 0.8333, 0.5, 0.2542], ["H", 0.0, 0.8333, 0.2542], ["H", 1.0, 0.3333, 0.2542], ["O", 0.6007, 0.041, 0.8271], ["O", 0.6192, 0.7011, 0.8882], ["O", 0.6093, 0.2772, 0.6306], ["Si", 0.3085, 0.905, 0.7782], ["Hf", 0.5958, 0.175, 0.7973], ["Si", 0.0029, 0.5242, 0.9304], ["O", 0.131, 0.6144, 0.7162], ["O", 0.5982, 0.2744, 0.7188], ["Si", 0.2044, 0.6074, 0.7445], ["O", 0.8283, 0.6785, 0.6315], ["O", 0.7826, 0.8895, 0.9274], ["O", 0.3944, 0.6641, 0.7952], ["Hf", 0.6394, 0.8662, 0.7132], ["Hf", 0.5023, 0.8273, 0.8231], ["O", 0.7093, 0.564, 0.9185], ["O", 0.7374, 0.1582, 0.7704], ["O", 0.6613, 0.8146, 0.6306], ["Si", 0.841, 0.0913, 0.7671], ["O", 0.7981, 0.2857, 0.8188], ["O", 0.3624, 0.487, 0.9194], ["O", 0.1449, 0.8989, 0.8799], ["O", 0.0725, 0.6607, 0.91], ["O", 0.0107, 0.0033, 0.6298], ["O", 0.0014, 0.7108, 0.6867], ["Hf", 0.1693, 0.6305, 0.8068], ["O", 0.0366, 0.003, 0.7424], ["O", 0.0974, 0.4493, 0.9259], ["Hf", 0.5967, 0.6664, 0.9327], ["Hf", 0.9684, 0.0402, 0.7045], ["Hf", 0.4519, 0.0729, 0.7147], ["O", 0.5302, 0.519, 0.6324], ["O", 0.1499, 0.1057, 0.6867], ["O", 0.7012, 0.3711, 0.7775], ["Si", 0.6977, 0.421, 0.9335], ["O", 0.214, 0.3383, 0.9593], ["O", 0.7904, 0.1237, 0.9613], ["Si", 0.902, 0.8706, 0.944], ["Si", 0.8039, 0.1705, 0.667], ["Hf", 0.6572, 0.9736, 0.9384], ["O", 0.4975, 0.9261, 0.7185], ["O", 0.5491, 0.3204, 0.9164], ["O", 0.8048, 0.7302, 0.9633], ["Si", 0.3495, 0.0038, 0.9486], ["O", 0.3382, 0.8587, 0.809], ["Hf", 0.1738, 0.1503, 0.6468], ["O", 0.1717, 0.9226, 0.779], ["O", 0.1148, 0.7012, 0.8387], ["O", 0.442, 0.1, 0.6743], ["O", 0.9971, 0.558, 0.9629], ["O", 0.7108, 0.3099, 0.8705], ["O", 0.3392, 0.1409, 0.6285], ["O", 0.2997, 0.6137, 0.9617], ["O", 0.8159, 0.1716, 0.6332], ["Si", 0.1131, 0.9151, 0.746], ["O", 0.7309, 0.5315, 0.8344], ["O", 0.0101, 0.7467, 0.7408], ["O", 0.6634, 0.7993, 0.8238], ["Si", 0.3915, 0.2569, 0.8429], ["O", 0.78, 0.6934, 0.7905], ["O", 0.2553, 0.9734, 0.7277], ["O", 0.6919, 0.4966, 0.6815], ["O", 0.362, 0.117, 0.8604], ["Si", 0.0233, 0.7625, 0.8962], ["Si", 0.9949, 0.639, 0.716], ["O", 0.1898, 0.3176, 0.6309], ["Hf", 0.0028, 0.6839, 0.6462], ["Si", 0.5613, 0.8098, 0.886], ["Si", 0.2427, 0.4817, 0.9413], ["Hf", 0.6375, 0.4911, 0.7958], ["O", 0.7756, 0.2951, 0.6795], ["O", 0.2145, 0.8735, 0.9617], ["O", 0.8966, 0.667, 0.8737], ["O", 0.6828, 0.373, 0.9648], ["O", 0.1593, 0.8372, 0.6289], ["O", 0.8206, 0.9651, 0.7869], ["Si", 0.4553, 0.6269, 0.7659], ["Si", 0.8025, 0.8365, 0.8059], ["O", 0.9932, 0.5206, 0.6306], ["O", 0.4998, 0.7888, 0.918], ["O", 0.6639, 0.9883, 0.8859], ["O", 0.007, 0.0031, 0.9622], ["O", 0.8096, 0.8588, 0.6944], ["O", 0.9383, 0.1787, 0.6828], ["Hf", 0.0764, 0.253, 0.8218], ["O", 0.9334, 0.1805, 0.8504], ["O", 0.9803, 0.2263, 0.7819], ["O", 0.838, 0.4261, 0.9198], ["O", 0.3586, 0.7035, 0.6308], ["O", 0.9803, 0.8325, 0.9206], ["O", 0.0913, 0.4982, 0.7668], ["O", 0.9384, 0.8755, 0.8252], ["O", 0.5117, 0.4937, 0.9604], ["Hf", 0.9376, 0.6943, 0.8306], ["O", 0.5434, 0.7233, 0.6814], ["O", 0.6704, 0.0139, 0.6765], ["O", 0.6045, 0.81, 0.9648], ["O", 0.4507, 0.0454, 0.7692], ["O", 0.96, 0.5726, 0.7987], ["O", 0.4899, 0.0009, 0.6291], ["Hf", 0.8931, 0.378, 0.783], ["O", 0.49, 0.5071, 0.776], ["Si", 0.4779, 0.1356, 0.6415], ["Hf", 0.6638, 0.6398, 0.6586], ["Hf", 0.7494, 0.1655, 0.8566], ["O", 0.3578, 0.0103, 0.9143], ["O", 0.8569, 0.486, 0.7206], ["Hf", 0.6815, 0.4715, 0.8759], ["O", 0.4867, 0.3934, 0.8619], ["O", 0.2483, 0.2478, 0.8314], ["O", 0.2574, 0.7531, 0.7628], ["O", 0.4462, 0.7705, 0.861], ["O", 0.1222, 0.4442, 0.8214], ["O", 0.8207, 0.045, 0.7345], ["O", 0.4938, 0.2736, 0.815], ["Hf", 0.5222, 0.8415, 0.6501], ["Hf", 0.3696, 0.3092, 0.9328], ["O", 0.5853, 0.7587, 0.7509], ["Si", 0.2757, 0.0479, 0.8897], ["Si", 0.7245, 0.3857, 0.6985], ["O", 0.494, 0.0071, 0.9598], ["O", 0.3545, 0.1519, 0.9608], ["O", 0.25, 0.1659, 0.9047], ["O", 0.3282, 0.5717, 0.7426]]}, "definitions": "The barrier for holes is the channel's valence edge less the insulator's, and that for electrons is the insulator's conduction edge less the channel's. By our own rule, the glass's valence edge passes over one filled level for every 20 anions, which in oxides usually puts it 0.2 to 0.7 eV under the highest, and with nitrogen can put it further. Its conduction edge passes over up to as many empty levels that are spread over fewer than ten atoms.", "run_times": ["r²SCAN and HSE06 on the channel's crystal (4 atoms): 11 s on 16 vCPUs (Intel Xeon).", "melt, quench and vibrations of the glass with PET-MAD, 6 runs (108 atoms): 848 to 2,033 s each on 4 vCPUs (AMD EPYC, Intel Xeon).", "r²SCAN relaxation of the glass in the DFT code, 6 runs (108 atoms): 125 to 521 s each on 16 vCPUs (AMD EPYC, Intel Xeon).", "levels of the glass in the DFT code, once with HSE06 and twice with dielectric-dependent PBE0, 6 runs (108 atoms): 339 to 556 s each on 16 vCPUs (AMD EPYC).", "melt and quench of the insulator on the channel with PET-MAD, 10 runs (291 atoms): 788 to 2,720 s each on 16 vCPUs (AMD EPYC, Intel Xeon).", "r²SCAN relaxation of the stack in the DFT code, 10 runs (381 atoms): 470 to 856 s each on 16 vCPUs (AMD EPYC)."]}